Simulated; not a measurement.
{"formula": "NH4NaLi2(SO4)2", "space_group": "C2", "property": "elastic stiffness", "method": {"name": "r²SCAN, from the stresses under strains of about 1% with the atoms relaxed, at 0 K", "program": "dft", "known_error": "In our tests of r²SCAN on semiconductors and insulators without moments, the bulk modulus was typically 6% from the measured one (167 crystals), and the shear modulus 4%, mostly too high (57)."}, "notes": ["The constants are the independent ones, in Voigt's notation, with x along a and y in the plane of a and b.", "The first three moduli are a polycrystal's, as Hill's means of Reuss's and Voigt's bounds, and they give the sound speeds and the Debye temperature. The hydrostatic bulk modulus is a single crystal's, in the limit of zero pressure. The minimum conductivity is Cahill's estimate of what vibrations alone would carry in the same solid fully disordered, at high temperature, and isn't the crystal's.", "An elastically stable crystal can still have unstable vibrations.", "The remaining notes are on the crystal's structure and ground state.", "The gap in r²SCAN is typically 20 to 30% too narrow, by our tests."], "structure": {"cell": {"a": 27.674, "b": 4.963, "c": 8.232, "beta": 91.26}, "sites": [["Na", "2a", 0, 0, 0], ["Na", "4c", 0.1281, 0.9951, 0.1539], ["Li", "4c", 0.064, 0.4637, 0.847], ["Li", "4c", 0.1194, 0.4604, 0.5213], ["Li", "4c", 0.1898, 0.95, 0.4959], ["N", "2b", 0, 0.027, 0.5], ["N", "4c", 0.2128, 0.4718, 0.8457], ["H", "4c", 0.0146, 0.9125, 0.5923], ["H", "4c", 0.0266, 0.1468, 0.4519], ["H", "4c", 0.1883, 0.6265, 0.8285], ["H", "4c", 0.2087, 0.3246, 0.7599], ["H", "4c", 0.2071, 0.3931, 0.9602], ["H", "4c", 0.2471, 0.5502, 0.8391], ["S", "4c", 0.0509, 0.4672, 0.2033], ["S", "4c", 0.1127, 0.9579, 0.7461], ["S", "4c", 0.2072, 0.4568, 0.3123], ["O", "4c", 0.0006, 0.3672, 0.1949], ["O", "4c", 0.0524, 0.7635, 0.1925], ["O", "4c", 0.065, 0.841, 0.7832], ["O", "4c", 0.0731, 0.3727, 0.359], ["O", "4c", 0.0779, 0.3476, 0.0667], ["O", "4c", 0.1074, 0.2518, 0.7159], ["O", "4c", 0.1312, 0.8292, 0.5961], ["O", "4c", 0.1473, 0.9106, 0.8817], ["O", "4c", 0.1813, 0.327, 0.4482], ["O", "4c", 0.1897, 0.7374, 0.2942], ["O", "4c", 0.1972, 0.3002, 0.1619], ["O", "4c", 0.2404, 0.956, 0.6531]], "relaxed_in": "r²SCAN", "starting_structure": "a measured one from the Crystallography Open Database"}, "values": {"bulk_modulus_GPa": 35.1, "shear_modulus_GPa": 18.7, "young_modulus_GPa": 47.7, "poisson_ratio": 0.27, "elastically_stable": true, "elastic_constants_GPa": {"C11": 57.3, "C12": 20.5, "C13": 22.8, "C22": 70.8, "C23": 23.9, "C33": 55.2, "C44": 18.5, "C55": 16.5, "C66": 21.2, "C15": 2.2, "C25": -2.7, "C35": 0.5, "C46": -1.8}, "density_g_per_cm3": 2.18, "hydrostatic_bulk_modulus_GPa": 34.9, "bulk_modulus_bounds_GPa": [34.9, 35.3], "shear_modulus_bounds_GPa": [18.5, 19.0], "universal_anisotropy_index": 0.14, "bulk_over_shear_modulus": 1.87, "young_moduli_along_x_y_z_GPa": [45.6, 57.4, 42.2], "linear_compressibilities_along_x_y_z_per_TPa": [10.6, 7.49, 10.5], "longitudinal_sound_speed_km_per_s": 5.25, "transverse_sound_speed_km_per_s": 2.93, "mean_sound_speed_km_per_s": 3.27, "debye_temperature_K": 444, "minimum_lattice_thermal_conductivity_W_per_m_K": 1.3}, "ground_state": {"method": "r²SCAN", "program": "dft", "energy_above_hull_meV_per_atom": 0, "magnetic_order": "none"}, "run_times": {"this_property": ["r²SCAN relaxation in a fixed cell for the elastic constants, 9 runs (54 atoms, 36 k-points): from 41 s (2 steps) to 2.9 min (7 steps) on 16 vCPUs, summing to 13 min."]}}